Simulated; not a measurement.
{"fragment": "SiCl3I", "formula": "SiCl3I", "face": "CoSi(100)", "about": "Part of a network of reactions for the thermal atomic layer deposition of CoSi on itself. The slab was cut from the crystal at rev-vdW-DF2's lattice (a = 4.419 Å), and is 7.5 Å thick, with its lowest 50% of atoms held and Co and Si outermost. In rev-vdW-DF2 it had the lowest surface energy, by only 1 to 3%, of 29 endings of 6 low-index faces that aren't polar, each in its smallest cell, at chemical potentials midway between those of the film's equilibria with its two neighbouring solids. In rev-vdW-DF2's tests of this slab with Cl, CO and an adatom, a finer k-mesh than the energies' moved an energy of adsorption by up to 0.008 eV (0.5%), a wider cell (where the site was the same) by 0.005 eV (0.3%), and more held layers by 0.01 eV (0.7%), where the percentages are of those energies' mean size. The clean slab has no moment in rev-vdW-DF2, but r²SCAN+rVV10 has a magnetic state that is 20 meV an atom lower, which isn't used.", "method": "Plane-wave PAW DFT. rev-vdW-DF2 made the structures and vibrations, from starts that learned potentials proposed, and r²SCAN+rVV10, optB88-vdW and RPBE are single points on those structures. optB88-vdW is close kin to rev-vdW-DF2, so their agreement shows little, and RPBE has no dispersion, so it binds large fragments too weakly. A star marks what is adsorbed. Each fragment is alone in its cell on a clean face, where a film that grows is crowded and rough. Energies are electronic, with no zero-point energy unless they say so. The slab is Co48Si48, with its lowest 48 atoms held, in a cell of 1.17 nm² by 27.5 Å, with a dipole correction. Its k-mesh is 2×2 shifted for structures and 3×3 for energies, which are extrapolated from a Gaussian smearing of 0.2 eV. Each energy had a search for lower electronic states. rev-vdW-DF2's also tested for a magnet, and the other methods have spin only where it found one. Free molecules and solids were relaxed in rev-vdW-DF2 too, in cells and meshes of their own, and each method has one cutoff for them and the slab. Atoms count as bonded within 1.22 times the sum of their covalent radii plus 0.1 Å, and hollows of different stacking aren't told apart. Wavenumbers are with the slab held still, so by the reduced mass the stretch of a bond to one of its atoms is too low, by up to about half where that atom is much the lighter.", "search": "The learned potential PET-MAD relaxed 112 starts, which were made by bringing the free molecule down onto the face, so a form that lies behind a barrier isn't among them. It then tried 96 changes to the lowest. Another learned potential relaxed 144 more starts. DFT relaxed 5 of the proposed structures.", "known_errors": ["Against 9 binding energies of H, O and small molecules on Ru, Rh and Ir, derived from measurements, the mean absolute error was 0.33 eV (29% of the mean size) in rev-vdW-DF2, 0.49 (43%) in r²SCAN+rVV10, 0.33 (29%) in optB88-vdW and 0.29 (25%) in RPBE. In rev-vdW-DF2, all of them were too strong. RPBE's error is mostly that of NH₃ and two alkanes, which it binds too weakly or not at all. In rev-vdW-DF2, 7 differences between them of over 0.2 eV (0.61 on average) were 25% off, and 100% had the right sign. So rev-vdW-DF2 missed our pass mark (0.2 eV and 25%, with differences under 50% off and 85% right in sign). Trends between faces are barely tested. No measured case had a halogen, a precursor or a large ligand, or was on Mo or a compound.", "A random 75 early fragments were searched again, about three times as hard and from another seed. In rev-vdW-DF2 that found a state over 0.1 eV lower (3% of a mean formation energy) in 6 of them, by at most 0.8 eV. The larger ones among them had had about 50 to 65 starts on PET-MAD, where later ones have 112."], "adsorption_energy_eV": {"reaction": "SiCl3I(g) → SiCl3I*", "rev-vdW-DF2": -1.03, "r²SCAN+rVV10": -1.15, "optB88-vdW": -1.08, "RPBE": 0.12, "range": "1.27 eV, 150% of their mean size (0.12 eV without RPBE)", "signs": "differ, but only by RPBE's"}, "formation_energy_eV": {"reaction": "3 HCl(g) + SiH4(g) + HI(g) → SiCl3I* + 4 H2(g)", "rev-vdW-DF2": -4.03, "r²SCAN+rVV10": -4.29, "optB88-vdW": -4.17, "RPBE": -2.5, "range": "1.79 eV, 48% of their mean size (0.26 eV without RPBE)", "signs": "agree"}, "desorption": {"about": "Whole, by detailed balance with an ideal gas, assuming that every collision sticks with no barrier, on 15 sites a nm². It may react sooner. The adsorbate's atoms vibrate harmonically on a rigid slab, with imaginary modes and those under 50 cm⁻¹ raised to that, which understates the entropy of what is loosely bound.", "°C": [200, 300, 400], "rev-vdW-DF2_zero_point_change_on_adsorbing_eV": 0.01, "free_energy_of_adsorption_at_10_Pa_eV": {"rev-vdW-DF2": [0.27, 0.52, 0.77], "r²SCAN+rVV10": [0.14, 0.4, 0.65], "optB88-vdW": [0.21, 0.47, 0.72]}, "log10_rate_constant_per_s": {"rev-vdW-DF2": [6.5, 8.2, 9.4], "r²SCAN+rVV10": [5.2, 7.1, 8.5], "optB88-vdW": [6.0, 7.8, 9.0], "range": [1.3, 1.1, 0.9]}, "unbound_at_this_structure_or_too_weakly_bound_for_a_rate_in": ["RPBE"]}, "in_rev-vdW-DF2": {"bonded": "Cl to 1 Co; I to 1 Co", "bonds_to_the_slab_Å": {"Cl1–Co(s)": [2.52], "I5–Co(s)": [2.58]}, "own_bonds_Å": {"Cl1–Si2": 2.09, "Si2–Cl3": 2.04, "Si2–Cl4": 2.04, "Si2–I5": 2.5}, "bader_charge_e": 0.01, "bader_charges_e": {"Cl1": -0.71, "Si2": 2.41, "Cl3": -0.71, "Cl4": -0.72, "I5": -0.26}, "work_function_eV": {"clean": 4.79, "with_it": 4.29}, "d_band_centre_of_the_bonded_atoms_when_clean_eV": -1.05, "largest_move_of_a_slab_atom_Å": 0.13, "wavenumbers_cm-1": "26 31 36 51 64 76 110 117 138 173 186 268 443 531 577", "poses_and_their_eV_above_it_on_the_structures_mesh": [["Cl to 1 Co; I to 1 Co", 0.0], ["Cl to 1 Co; I to 1 Co", 0.02]], "structure_Å": "Cl1 0.00 0.00 2.47; Si2 1.81 0.38 3.43; Cl3 1.41 0.59 5.42; Cl4 3.06 -1.20 3.12; I5 2.85 2.50 2.62; Co(s) -0.24 -0.59 0.03; Co(s) 2.85 2.46 0.04"}, "run_times": ["a search for a fragment's poses with the learned potential PET-MAD (101 atoms): 795 s on 16 vCPUs (Intel Xeon).", "relaxations with a learned potential, and not DFT (101 atoms): 18 s on one shared H100.", "rev-vdW-DF2 relaxation of a slab, 6 runs (96 to 101 atoms): 26 to 308 s each on 16 vCPUs (AMD EPYC, Intel Xeon).", "rev-vdW-DF2 single point on a slab, with a search for lower electronic states, 3 runs (96 to 101 atoms): 41 to 657 s each on 16 vCPUs (AMD EPYC).", "r²SCAN+rVV10 single point on a slab, with a search for lower electronic states, 2 runs (96 to 101 atoms): 151 to 247 s each on 16 vCPUs (AMD EPYC).", "optB88-vdW single point on a slab, with a search for lower electronic states, 2 runs (96 to 101 atoms): 72 to 86 s each on 16 vCPUs (AMD EPYC, Intel Xeon).", "RPBE single point on a slab, with a search for lower electronic states, 2 runs (96 to 101 atoms): 64 to 70 s each on 16 vCPUs (AMD EPYC).", "rev-vdW-DF2 force constants of an adsorbate by finite differences in the DFT code (101 atoms): 510 s on 16 vCPUs (AMD EPYC)."]}